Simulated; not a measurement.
{"formula": "Mg2Sn3O8", "space_group": "C2/m", "property": "electronic permittivity and Born charges", "method": {"name": "HSE06 perturbation theory, with the ions held, on the structure from r²SCAN", "program": "dft", "known_error": "In our tests of HSE06 on 19 crystals without moments, the electronic permittivity was typically 2% from the measured one, and at worst 35% too low."}, "notes": ["The indices and the reflectance, at normal incidence, hold well below the gap and above the vibrations, and the polarisability is by Clausius and Mossotti's relation. A single permittivity is a mean over directions, and the single index and the reflectance follow from the mean electronic permittivity. The principal indices are listed lowest first, and the birefringence is their spread.", "Tensors have x along a and y in the plane of a and b, and a Born tensor is that of the atom at its site's listed position, with a row for each direction of the field. An element's sites are numbered in the structure's order.", "The structure's stability wasn't tested in HSE06.", "The values leave out spin–orbit coupling.", "The remaining notes are on the crystal's structure and ground state.", "The gap in r²SCAN is typically 20 to 30% too narrow, by our tests."], "structure": {"cell": {"a": 10.017, "b": 6.127, "c": 5.353, "beta": 100.27}, "sites": [["Mg", "4i", 0.2951, 0, 0.9226], ["Sn", "2a", 0, 0, 0], ["Sn", "4h", 0, 0.2576, 0.5], ["O", "4i", 0.1046, 0, 0.364], ["O", "4i", 0.3946, 0, 0.6333], ["O", "8j", 0.124, 0.2271, 0.8625]], "relaxed_in": "r²SCAN", "starting_structure": "a calculated one from the Materials Project"}, "values": {"electronic_permittivity": 3.32, "refractive_index": 1.82, "principal_refractive_indices": [1.719, 1.865, 1.875], "birefringence": 0.156, "reflectance_below_the_gap": 0.085, "electronic_polarisability_Å3_per_formula_unit": 16.8, "electronic_permittivity_tensor": [[2.97, 0, -0.09], [0, 3.48, 0], [-0.09, 0, 3.5]], "born_charges_e": [{"site": "Mg", "mean": 2.22, "tensor": [[2.54, 0, 0.08], [0, 2.11, 0], [0.15, 0, 2.01]]}, {"site": "Sn1", "mean": 3.66, "tensor": [[2.93, 0, -0.79], [0, 3.67, 0], [-0.73, 0, 4.37]]}, {"site": "Sn2", "mean": 3.73, "tensor": [[2.56, 0, 0.03], [0, 4.49, 0], [-0.05, 0, 4.15]]}, {"site": "O1", "mean": -1.95, "tensor": [[-1.37, 0, 0.14], [0, -2.13, 0], [0.28, 0, -2.34]]}, {"site": "O2", "mean": -1.89, "tensor": [[-1.66, 0, 0.44], [0, -2.33, 0], [0.34, 0, -1.67]]}, {"site": "O3", "mean": -1.97, "tensor": [[-1.77, -0.21, -0.15], [-0.23, -1.99, 0.17], [-0.18, 0.11, -2.16]]}]}, "ground_state": {"method": "r²SCAN", "program": "dft", "energy_above_hull_meV_per_atom": 90, "magnetic_order": "none"}, "notes_on_the_results": {"notes": ["The remaining notes are on the crystal's structure and ground state.", "Another structure of this formula, one from the Materials Project in space group P6_3mc, lies 24 meV per atom below the crystal."]}, "run_times": {"this_property": ["HSE06 single point (13 atoms, 18 k-points): 10 s on 16 vCPUs (AMD EPYC).", "HSE06 DFPT permittivity and Born charges with their ground state (13 atoms, 18 k-points, further k-points of its own for the field's response): 96 s on 16 vCPUs (AMD EPYC).", "Together these used 28 vCPU-minutes."]}}